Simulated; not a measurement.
{"subject": "Diffusion of one Pd adatom at an A step (with a square microfacet) of Os(0001)", "series": ["Adatoms at an A step (with a square microfacet) of Os(0001), in which the adatom changes", "Pd adatoms at an A step (with a square microfacet) of metals' close-packed faces, in which the substrate's metal changes"], "substrate": "The cell has Os₁₀₈ and one adatom, in 8.19 × 19.40 Å at 90°, and is 24.6 Å high. It was cut from the hcp crystal (a = 2.731 Å in r²SCAN+rVV10, and r²SCAN+rVV10's c/a of 1.578), with close-packed rows along x, and its lowest 54 atoms are held. The slab is the vicinal (1 0 -1 8) face, whose straight steps have no kinks and lie only four or five rows apart. The clean slab was relaxed in each semilocal method, also from one random shake, which found nothing lower by over 0.02 eV. No other reconstruction was tried, whatever the real face does.", "method": {"r²SCAN+rVV10": "Plane-wave PAW in the DFT code, with a cutoff of 570 eV (the middle of a smooth one), 4 × 2 k-points shifted off Γ, Gaussian smearing of 0.15 eV extrapolated to zero, and a dipole correction. Sites and saddles were run without spin, unless a test of each found a lower magnetic state. Each site and saddle is converged to 0.03 eV/Å on DFT's own forces, and each saddle's DFT curvature along its path is negative or nearly zero, unless a doubt says otherwise. Forces had an SCF tolerance of 1e-6 eV an atom, which is looser than the default. Each energy had the default, and the program's search for lower electronic states.", "PBEsol": "Converged in the same way at its own lattice constant (-0.1%), with a cutoff of 420 eV. Its points began at r²SCAN+rVV10's, and it had no search of its own for other sites or paths.", "RPBE": "Converged in the same way at its own lattice constant (+1.2%), with a cutoff of 420 eV. Its points began at r²SCAN+rVV10's, and it had no search of its own for other sites or paths.", "search": "The learned potential PET-MAD-S v1.6.0, corrected to this case's 30 r²SCAN+rVV10 points, proposed the structures. From 18 unlike places it found 7 sites and traced 4 paths between sites, and 3 exchanges with one surface atom, of which DFT followed the lowest if it came within about 0.6 eV of the hops. Every energy here is DFT's, but which sites a saddle joins, and the stability of each point in other directions, rest on that corrected potential. An exchange that DFT didn't follow can still end far below the adatom's lowest site.", "left_out": "The energies have no zero-point or thermal part, and no spin–orbit coupling. The cell is neutral, and the surface has no defects but those named."}, "known_errors": ["Against 5 measured barriers along steps, r²SCAN+rVV10's median error is 35% (0.27 eV), and against 10 measured Ehrlich–Schwoebel barriers it is 0.15 eV (120% of their mean size), with 0.68 eV the worst. PBEsol's are 39% and 136%, and RPBE's 30% and 98%. Always guessing the median measured value would err by 18% and 0.05 eV (44%), so both miss our marks. It was noticed afterwards that one measured descent probably counts from a trap at the step's brink. Counted so, r²SCAN+rVV10's median error falls to 0.10 eV (85%), which still misses. Real steps have kinks, at which descent can be easier. On flat faces, mostly of metals, r²SCAN+rVV10's barriers have a median error of 26% against 87 measurements, which misses our mark of 20%.", "Against 26 measured adsorption energies of metal atoms, nearly all on metals, r²SCAN+rVV10's median error is 26% (0.53 eV; always guessing the measured median gives 15%), and it binds too strongly in 21. That misses our mark of 10%.", "A harder search from other starts, begun on another potential, was made for 7 random cases of this sort (1 slower one had not ended, and may do worse). It changed none of 27 barriers by over 0.03 eV, and 1 more had a value in only one of the searches. Rearranged structures are only met by chance, and it met one over 0.1 eV below the usual search's lowest in none of those cases.", "In 4 random cases at steps, one more layer with a finer k-mesh and more vacuum changed barriers by a mean of 0.02 eV (4% of their mean size) and at most 0.05 eV, and adsorption energies by a mean of 0.01 eV (1% or less of their mean size) and at most 0.01 eV. It changed one case's Ehrlich–Schwoebel barriers by more, from +0.09 to -0.06 eV by a hop, and from -0.07 to -0.16 by exchange. Wider terraces weren't tried. "], "meanings": "An adsorption energy is from the clean slab and the free atom, and is negative where the atom binds. The terrace's hop runs along the step, between the first and second rows behind the edge's own. A barrier for descending counts from the lowest site at the brink, or from the terrace's if the brink has none. An Ehrlich–Schwoebel barrier is the descent's saddle less that of the terrace's hop. In an exchange the adatom takes the place of an atom of the edge, and pushes it out to the step's foot. Exchange on the terrace and along the foot isn't covered, though on some (100) faces it is the terrace's easier move.", "energies_eV": {"barrier for hopping on the terrace": {"r²SCAN+rVV10": 0.246, "PBEsol": 0.245, "RPBE": 0.199}, "barrier for hopping along the step's foot": {"r²SCAN+rVV10": 0.718, "PBEsol": 0.758, "RPBE": 0.618}, "barrier for descending by a hop": {"r²SCAN+rVV10": 0.537, "PBEsol": 0.561, "RPBE": 0.435}, "adsorption energy at the step's foot": {"r²SCAN+rVV10": -5.402, "PBEsol": -5.41, "RPBE": -4.127}}, "agreement_between_methods": ["The barrier for hopping along the step's foot spans 0.140 eV among these 3 methods, or 20% of their mean size.", "The adsorption energy at the step's foot spans 1.283 eV among these 3 methods, or 26% of their mean size."], "rates_per_second": {"about": "At 25, 100, 250 and 400 °C, for crossing one copy of that saddle from the site that its barrier counts from, by transition-state theory with no tunnelling or recrossing. Every method takes r²SCAN+rVV10's prefactors, which treat the adatom alone, on a held slab, as a quantum harmonic oscillator. The prefactors haven't been checked against measurements, and an error of 0.1 eV in a barrier changes a rate 49-fold at 25 °C and 5.6-fold at 400 °C.", "hopping on the terrace": {"prefactor": "2.1e12, 2.1e12, 2.1e12, 2.1e12 (from vibrations of 2.3, 2.5 and 5.3 THz at the site, and 2.7 and 5.3 THz across the saddle)", "r²SCAN+rVV10": "1.5e8, 1.0e9, 9.1e9, 3.1e10", "PBEsol": "1.6e8, 1.1e9, 9.4e9, 3.1e10", "RPBE": "9.3e8, 4.4e9, 2.6e10, 6.9e10", "fastest_over_slowest": "6.2, 4.3, 2.8, 2.2"}, "hopping along the step's foot": {"prefactor": "5.4e12, 5.4e12, 5.3e12, 5.3e12 (from vibrations of 3.1, 3.5 and 5.1 THz at the site, and 2.0 and 5.3 THz across the saddle)", "r²SCAN+rVV10": "3.9e0, 1.1e3, 6.5e5, 2.2e7", "PBEsol": "8.3e-1, 3.1e2, 2.7e5, 1.1e7", "RPBE": "1.9e2, 2.4e4, 6.0e6, 1.3e8", "fastest_over_slowest": "2.3e2, 78, 22, 11"}, "descending by a hop": {"prefactor": "2.1e12, 2.1e12, 2.1e12, 2.1e12 (from vibrations of 2.2, 2.4 and 5.7 THz at the site, and 2.5 and 5.6 THz across the saddle)", "r²SCAN+rVV10": "1.8e3, 1.2e5, 1.4e7, 2.0e8", "PBEsol": "6.9e2, 5.5e4, 8.2e6, 1.3e8", "RPBE": "9.3e4, 2.8e6, 1.3e8, 1.2e9", "fastest_over_slowest": "1.3e2, 50, 16, 8.8"}}, "sites_and_saddles_in_r²SCAN+rVV10": {"terrace site": {"nearest_neighbours_A": "2 Os at 2.58, 1 Os at 2.59", "distance_beyond_the_edge's_row_A": -2.98, "height_over_the_edge's_row_A": 2.03, "most_displaced_atom_of_the_slab": "Os, by 0.08 Å", "adatom's_Bader_charge_e": -0.12, "adatom's_Hirshfeld_moment_muB": 0.01, "cell's_moment_muB": 1.64, "change_in_the_work_function_eV": -0.25}, "saddle on the terrace": {"energy_over_the_terrace_site_eV": 0.246, "nearest_neighbours_A": "2 Os at 2.53", "distance_beyond_the_edge's_row_A": -3.46, "height_over_the_edge's_row_A": 2.12, "most_displaced_atom_of_the_slab": "Os, by 0.06 Å", "adatom's_Bader_charge_e": -0.09, "adatom's_Hirshfeld_moment_muB": 0.0, "cell's_moment_muB": 1.52, "change_in_the_work_function_eV": -0.24, "adatom's_rough_share_of_the_motion_along_the_path": 0.98, "atoms_around_the_adatom_A": "Pd 0.00 0.00 0.00; Os 0.79 -0.69 -2.30; Os -0.64 1.71 -1.76; Os -1.93 -0.65 -2.27; Os 2.13 1.67 -1.76; Os -0.59 -2.94 -2.81; Os -3.34 1.68 -1.77; Os 0.78 3.87 -1.30"}, "site at the brink": {"energy_over_the_terrace_site_eV": -0.205, "nearest_neighbours_A": "1 Os at 2.58, 1 Os at 2.59, 1 Os at 2.60", "distance_beyond_the_edge's_row_A": -0.66, "height_over_the_edge's_row_A": 2.09, "most_displaced_atom_of_the_slab": "Os, by 0.04 Å", "adatom's_Bader_charge_e": -0.15, "adatom's_Hirshfeld_moment_muB": 0.0, "change_in_the_work_function_eV": -0.27, "atoms_around_the_adatom_A": "Pd 0.00 0.00 0.00; Os -1.37 1.14 -1.87; Os 1.37 1.14 -1.87; Os 0.00 -1.07 -2.37; Os -2.74 -1.05 -2.37; Os 2.75 -1.05 -2.37; Os 0.00 0.94 -4.04"}, "saddle of the descent by a hop": {"energy_over_the_terrace_site_eV": 0.332, "nearest_neighbours_A": "2 Os at 2.50", "distance_beyond_the_edge's_row_A": 0.93, "height_over_the_edge's_row_A": 1.92, "most_displaced_atom_of_the_slab": "Os, by 0.04 Å", "adatom's_Bader_charge_e": -0.15, "adatom's_Hirshfeld_moment_muB": 0.0, "change_in_the_work_function_eV": -0.22, "adatom's_rough_share_of_the_motion_along_the_path": 0.99, "atoms_around_the_adatom_A": "Pd 0.00 0.00 0.00; Os 1.37 -0.48 -2.03; Os -1.37 -0.48 -2.03; Os 0.00 -2.64 -2.55; Os 0.00 -0.65 -4.22; Os -1.37 1.67 -3.68; Os 1.37 1.67 -3.68"}, "site at the step's foot": {"nearest_neighbours_A": "2 Os at 2.64, 2 Os at 2.70, 1 Os at 2.82", "distance_beyond_the_edge's_row_A": 2.34, "height_over_the_edge's_row_A": 0.12, "most_displaced_atom_of_the_slab": "Os, by 0.02 Å", "adatom's_Bader_charge_e": -0.14, "adatom's_Hirshfeld_moment_muB": 0.0, "change_in_the_work_function_eV": -0.07, "atoms_around_the_adatom_A": "Pd 0.00 0.00 0.00; Os -1.38 -0.09 -2.25; Os 1.38 -0.09 -2.25; Os -1.36 -2.24 -0.63; Os 1.36 -2.24 -0.63; Os 0.00 2.17 -1.79; Os 0.00 -2.44 -2.79; Os -2.74 2.18 -1.80; Os 2.74 2.18 -1.80"}, "saddle along the step's foot": {"energy_over_the_terrace_site_eV": -0.432, "nearest_neighbours_A": "1 Os at 2.50, 1 Os at 2.74, 2 Os at 2.90", "distance_beyond_the_edge's_row_A": 2.8, "height_over_the_edge's_row_A": 0.15, "most_displaced_atom_of_the_slab": "Os, by 0.07 Å", "adatom's_Bader_charge_e": -0.09, "adatom's_Hirshfeld_moment_muB": 0.0, "change_in_the_work_function_eV": -0.1, "adatom's_rough_share_of_the_motion_along_the_path": 0.99, "atoms_around_the_adatom_A": "Pd 0.00 0.00 0.00; Os 0.01 -0.53 -2.44; Os 0.01 -2.62 -0.78; Os -1.35 1.71 -1.92; Os 1.36 1.71 -1.92; Os -2.73 -0.53 -2.39; Os 2.74 -0.53 -2.39; Os -2.73 -2.68 -0.76; Os 2.74 -2.68 -0.76"}}, "clean_surface": {"work_function_eV": {"r²SCAN+rVV10": 5.12, "PBEsol": 5.11, "RPBE": 4.85}}, "free_atom": {"moment_muB": {"r²SCAN+rVV10": 0.0, "PBEsol": 0.0, "RPBE": 0.0}}, "run_times": ["r²SCAN+rVV10 relaxation of a bulk metal in the DFT code (2 atoms): 18 s on 8 vCPUs (AMD EPYC).", "r²SCAN+rVV10 relaxation of a clean slab (108 atoms): 120 s on one H100.", "search for sites and paths on the learned potential PET-MAD-S v1.6.0 (109 atoms): 1,041 s on 8 vCPUs (AMD EPYC).", "r²SCAN+rVV10 single points that steer the search in the DFT code, 7 runs (109 atoms): 14 to 118 s each on one H100.", "search for sites and paths on the learned potential PET-MAD-S v1.6.0, corrected to the DFT points so far, 3 runs (109 atoms): 163 to 343 s each on 8 vCPUs (AMD EPYC).", "r²SCAN+rVV10 points that settle a minimum, and its search for lower states, in the DFT code, 3 runs (109 atoms): 143 to 235 s each on one H100.", "r²SCAN+rVV10 points that settle a saddle, and its search for lower states, in the DFT code, 3 runs (109 atoms): 122 to 219 s each on one H100.", "r²SCAN+rVV10 single point of a clean slab, with the search for lower states, in the DFT code (108 atoms): 113 s on one H100.", "r²SCAN+rVV10 states of a free atom in the DFT code (1 atoms): 141 s on 8 vCPUs (AMD EPYC).", "r²SCAN+rVV10 single points for the adatom's vibrations in the DFT code, 6 runs (109 atoms): 36 to 83 s each on one H100.", "PBEsol relaxation of a bulk metal in the DFT code (2 atoms): 9 s on 8 vCPUs (AMD EPYC).", "PBEsol relaxation of a clean slab, 2 runs (108 atoms): 11 to 28 s each on one H100.", "PBEsol single point of a clean slab, with the search for lower states, in the DFT code (108 atoms): 26 s on one H100.", "PBEsol states of a free atom in the DFT code (1 atoms): 14 s on 8 vCPUs (AMD EPYC).", "PBEsol points that settle a minimum, and its search for lower states, in the DFT code, 3 runs (109 atoms): 33 to 40 s each on one H100.", "PBEsol points that settle a saddle, and its search for lower states, in the DFT code, 3 runs (109 atoms): 38 to 60 s each on one H100.", "RPBE relaxation of a bulk metal in the DFT code (2 atoms): 9 s on 8 vCPUs (AMD EPYC).", "RPBE relaxation of a clean slab, 2 runs (108 atoms): 13 to 44 s each on one H100.", "RPBE single point of a clean slab, with the search for lower states, in the DFT code (108 atoms): 28 s on one H100.", "RPBE states of a free atom in the DFT code (1 atoms): 18 s on 8 vCPUs (AMD EPYC).", "RPBE points that settle a minimum, and its search for lower states, in the DFT code, 3 runs (109 atoms): 40 to 66 s each on one H100.", "RPBE points that settle a saddle, and its search for lower states, in the DFT code, 3 runs (109 atoms): 43 to 52 s each on one H100."]}